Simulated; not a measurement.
{"formula": "Ba3Al2", "space_group": "Cmmm", "property": "magnetic moments under pressure", "method": {"name": "r²SCAN, from cells of slightly less and more volume with the shape and atoms relaxed, at 0 K", "program": "dft", "known_error": "In our tests of r²SCAN on three strongly magnetic metals, the net moment's fall with pressure was within 12% of the measured one in two of them, but three times too small in YFe₂, and in 29 crystals whose d ln m/d ln V was 1 or more, another meta-GGA found no magnetic order in half, and typically differed by a factor of two in the rest."}, "caution": "The crystal's structure or ground state is in some doubt; see the notes after the results.", "values": {"log_moment_slope_with_log_volume": 0.74, "hydrostatic_bulk_modulus_GPa": 17.6}, "structure": {"cell": {"a": 4.683, "b": 17.449, "c": 5.335}, "sites": [["Ba", "2a", 0, 0, 0], ["Ba", "4j", 0, 0.3503, 0.5], ["Al", "4i", 0, 0.2136, 0]], "relaxed_in": "r²SCAN", "starting_structure": "a calculated one from the Alexandria database"}, "ground_state": {"method": "r²SCAN", "program": "dft", "energy_above_hull_meV_per_atom": 60, "magnetic_order": "ferromagnetic", "kind_of_order_is_decided_in_this_method": false}, "notes_on_the_results": {"notes": ["With 2% less and more volume (steps of 0.02 in ln V), and the shape and atoms relaxed, in the same magnetic order, the pressure changes by +0.36 and −0.34 GPa, which is a bulk modulus of 17.6 GPa. Each 1% of volume changes a by 0.25%, b by 0.48% and c by 0.28%.", "The integral of the spin density's size, which is 0.23 μB per atom, changes by −1.73% when squeezed and by +1.24% when stretched, so d ln m/d ln V is 0.74. The net moment changes by +0.007 and −0.008 μB per formula unit.", "The remaining notes are on the crystal's structure and ground state.", "The magnetic order is undecided, since no order with opposed spins was tried. DFT often gives a metal weak moments that the real one lacks, so this one's may not be real."]}, "run_times": {"this_property": ["r²SCAN relaxation in a fixed cell, 6 runs (5 atoms, 450 k-points, spin-polarised): from 23 s (3 steps) to 51 s (2 steps) on 16 vCPUs, summing to 3.4 min."]}}